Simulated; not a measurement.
{"formula": "Mg2Co3O8", "space_group": "P6_3mc", "property": "magnetocrystalline anisotropy and orbital moments", "method": {"name": "r²SCAN with spin–orbit coupling, by second variation with a local stand-in for r²SCAN's exchange–correlation kernel in the spins' response", "program": "dft", "known_error": "Our tests hardly cover such a crystal, and so don't give its error."}, "notes": ["These values belong to the calculated collinear order, which may well not be the real one, and another order would have others.", "Orbital moments are means over a site's atoms, within atomic spheres, in second variation, and positive where parallel to the atom's spin.", "The finest k-mesh has 600 points, with 144 empty bands and a smearing of 0.05 eV.", "The anisotropy is for 0 K, and includes the dipolar energy. We haven't tested the orbital moments against measurements.", "An element's sites are numbered as they come in the structure.", "The remaining notes are on the crystal's structure and ground state.", "In our tests on oxides, the gap in r²SCAN with a U missed measured ones by 0.5 eV on average, and was about as often too wide as too narrow.", "r²SCAN+U can choose the wrong magnetic order, or give one to a crystal that really has none."], "caution": "Some of these results are doubtful; see the notes after them.", "structure": {"cell": {"a": 5.648, "c": 9.236}, "sites": [["Mg", "2b", "1/3", "2/3", 0], ["Mg", "2b", "1/3", "2/3", 0.4033], ["Co", "6c", 0.1641, 0.8359, 0.6802], ["O", "2a", 0, 0, 0.0733], ["O", "2b", "1/3", "2/3", 0.788], ["O", "6c", 0.1575, 0.8425, 0.2788], ["O", "6c", 0.4813, 0.5187, 0.5655]], "relaxed_in": "r²SCAN+U (U = 2.3 eV on Co)", "starting_structure": "a calculated one from the Alexandria database"}, "values": {"anisotropy_constant_MJ_per_m3": 0.026, "anisotropy_energy_meV_per_magnetic_atom": 0.0069, "easy_axis": "c", "direction_is_clear_of_the_known_error": false, "spin_magnetisation_T": 0.27, "orbital_moments_μB": {"spins along c": {"Co": 0.016, "O3": 0.004}, "spins along a": {"Co": 0.024, "O3": 0.006}}}, "ground_state": {"method": "r²SCAN+U", "program": "dft", "energy_above_hull_meV_per_atom": 79, "magnetic_order": "ferromagnetic", "kind_of_order_is_decided_in_this_method": false}, "notes_on_the_results": {"notes": ["These values may be far off, even in sign, since it is an insulator whose Co has 3 of one spin's d orbitals, and 2 of the other's, over 80% full.", "Spin–orbit coupling is added to the collinear state by second variation. In r²SCAN the spin moments within atomic spheres are Co 0.68, O1 −0.12, O2 −0.05, O3 0.25, O4 0.04 μB. This calculation leaves out the U, so its moments and gap differ from the ground state's. Without spin–orbit coupling, and on a rough k-mesh, the gap is about 0.6 eV.", "The easy axis comes out as c. Spins at right angles to it, along a, cost 0.0069 meV per magnetic atom more, so K = 0.0260 MJ/m³, to within about 0.0077 from the k-points and their smearing. K is less than semilocal functionals usually miss by in an insulator, so which direction is easier isn't settled.", "In meV per magnetic atom, the energy along a less that along c is made of +0.0126 from spin–orbit coupling in second variation and −0.0057 from the dipolar fields of every atom's moment, an anion's too (without a sample's shape). Half the change in each element's spin–orbit energy is Mg −0.0002, Co +0.0138, O +0.0117. That splits what two elements cause together equally between them, and would add up to the first part if second order were exact. Here the shares add up to +0.0253, which is far from it, so they are at best a rough guide to which element causes the anisotropy.", "The anisotropy field 2|K|/M would be 0.239 T and the hardness 0.66, but no field, magnetic hardness or energy product is given as a value, since K's sign isn't settled.", "The DFT code's own check of how the spins respond is poor here, so second variation may be far off a self-consistent result.", "The remaining notes are on the crystal's structure and ground state.", "The magnetic order is undecided, since the lowest states are too close to rank with confidence.", "The gap depends on the order: in r²SCAN+U and on the same k-points, another state, with opposed spins and no net moment, has a gap that is 0.23 eV wider."]}, "run_times": {"this_property": ["r²SCAN single point with force-theorem magnetic anisotropy (26 atoms, 48 k-points, spin-polarised): 2.0 min on 4 vCPUs (AMD EPYC).", "r²SCAN single point with force-theorem magnetic anisotropy, 2 runs (26 atoms, 75 k-points, spin-polarised): 41 s and 2.0 min (600-point k-mesh for the non-self-consistent bands) on 16 vCPUs (AMD EPYC).", "pymatgen, Ewald sums of magnetic dipoles: 1 s on 4 vCPUs (AMD EPYC).", "Together these used 51 vCPU-minutes."]}}